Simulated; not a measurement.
{"property": "adsorption energy", "adsorbate": "SiF4", "adsorbate_name": "silicon tetrafluoride", "adsorbate_formula": "F4Si", "surface": "bare TiN(100)", "series": ["Adsorption of the compounds SiX4 on bare TiN(100), changing the ligands", "Adsorption of the compounds MF4 on bare TiN(100), changing the central atom M", "Adsorption of SiF4 on the metals, nitrides and oxides that meet in selective deposition, changing the surface"], "definition": "The energy of the slab with one adsorbate, less those of the relaxed clean slab and the free adsorbate, so that a negative one means binding. It has no zero-point, thermal or spin–orbit term.", "method": "Plane-wave PAW DFT, with a dipole correction and Gaussian smearing of 0.2 eV, extrapolated to none. r²SCAN+rVV10 relaxed the slabs at a cutoff of 570 eV with a shifted 2×2 mesh, and their energies are single points with a Γ-centred 3×3 mesh. rev-vdW-DF2 and vdW-DF2 each relaxed the lowest structure and its references again, with no search of its own (so a looser form may be lower in it) and with the slab scaled to its own lattice, at 510 eV (570 for vdW-DF2). The free adsorbate is in a box, at Γ with 0.01 eV of smearing. The DFT code's cutoffs are the middle of a smooth edge, and its single points have its search for lower electronic states. The slab's runs have no spin.", "slab": "The slab was cut from the bulk crystal, with 4 atomic layers. The lowest 2 are held at the bulk's places. Its cell has 52 Ti and 52 N, and one adsorbate on one side, which is 0.86 per nm².", "search": "The learned potential PET-MAD with D3 and another learned potential proposed poses from 208 starts and 48 further moves. DFT took a few steps in 7 trials, and went on to relax 2. The search was for the whole molecule, and didn't look for its reactions, whose products may lie much lower. Starts were put in contact, so a barrier may lie between the gas and a structure here.", "known_errors": "Against 5 measured energies of small molecules on RuO₂, IrO₂ and TiN, r²SCAN+rVV10 failed our check. It missed them by 0.47 eV on average (41% of their mean), mostly binding too strongly. The other methods' errors in the energies were 31% in rev-vdW-DF2, 17% in vdW-DF2 and 36% in RPBE. None of those adsorbates had F or Si. Against the RPA on its own structures, on Cu, Ru, Mo and TiN, r²SCAN+rVV10 bound molecules more strongly by 0.42 eV on average (44%, in 38 cases), and atoms and radicals by 0.45 eV (12%, in 17). rev-vdW-DF2 did so by 21% and 13%. In 70 random cases, two searches that were at least as thorough as this one differed by over 0.05 eV in five (by up to 1.2 eV, or about 50%), and in a sixth only one of them found a minimum with the molecule whole. So a lower structure is missed in a few per cent or more. In 25 cases, 1.3 to 2 times the area moved the energy by 0.02 eV on average (1%), and 0.19 at most. On ten metallic faces two more held layers moved CO's and O's energies by 0.06 eV on average (2%), and by 0.13 at most. ", "adsorption_energy_eV": {"r²SCAN+rVV10": -1.81, "rev-vdW-DF2": -1.39, "vdW-DF2": -1.17}, "agreement": "The 3 functionals agree on the sign. They span 0.64 eV, or 35% of r²SCAN+rVV10's value.", "log10_of_the_desorption_rate_per_s": {"about": "Only an estimate, which takes the binding energy for the barrier. Its prefactor of 1e16 per second is assumed, and could be off by two or three powers of ten. Each 0.1 eV of error in the energy is about another, and r²SCAN+rVV10 mostly binds too strongly, so the true rate is probably higher, and may lie outside the range. A reaction may come first.", "150 °C": {"r²SCAN+rVV10": -6, "range_over_the_functionals": [-6, 2]}, "300 °C": {"r²SCAN+rVV10": 0, "range_over_the_functionals": [0, 6]}}, "in_r²SCAN+rVV10": {"geometry": {"about": "A bond here is a distance within 0.4 Å of the sum of two covalent radii, or 0.3 Å with H.", "binding": "Its Si is bonded to 1 N of the surface; 4 of its F are each bonded to 1 Ti of the surface.", "bonds_to_the_surface": {"adsorbate Si (which had bonds to 4 F) to surface N (which had bonds to 5 Ti)": {"ang": [1.71], "bond_index_ICOBI": [0.79]}, "adsorbate F (which had bonds to 1 Si) to surface Ti (which had 5 N among its neighbours)": {"ang": [2.31, 2.31, 2.31, 2.31], "bond_index_ICOBI": [0.15, 0.15, 0.15, 0.15]}}, "height_of_its_lowest_Si_over_the_outermost_N_and_Ti_ang": 1.83, "its_most_changed_bonds_free_and_adsorbed_ang": {"Si–F": [[1.559, 1.675], [1.559, 1.675], [1.559, 1.674], [1.559, 1.674]]}, "largest_move_in_the_slab_but_for_H_ang": {"Ti": 0.14}, "shortest_distance_to_its_periodic_images_ang": 7.59}, "parts_of_the_energy_eV": {"straining_the_slab": 0.51, "straining_the_adsorbate": 4.01, "joining_the_two_in_those_shapes": -6.33}, "rVV10's_term_within_the_whole_eV": -0.38, "bader_charges_e": {"net_on_the_adsorbate's_atoms": -0.1, "at_its_closest_bonds_before_and_after": {"adsorbate Si (which had bonds to 4 F)": [3.4, 3.35], "surface N (which had bonds to 5 Ti)": [-1.78, -2.11], "adsorbate F (which had bonds to 1 Si)": [-0.85, -0.86], "surface Ti (which had 5 N among its neighbours)": [1.84, 1.88]}}, "dipole_of_the_free_adsorbate_debye": 0.0, "work_function_clean_and_covered_eV": [2.78, 3.35], "d_band_centre_of_the_clean_site_from_the_fermi_level_eV": {"Ti": 0.83}, "vibrations": {"about": "Harmonic and unscaled. The slab is fixed but for atoms bonded to the adsorbate (unless 6.5 or more times as heavy as their partner), so some modes are partly the slab's. The zero-point change is with all of it fixed. The adsorbed list has only modes with over 12% of their kinetic energy on the adsorbate, so it may lack the Si–N stretching against the surface, in which mostly the slab's lighter atom moves. Modes against the surface are rough, and those under 100 cm⁻¹ aren't listed.", "free_per_cm": [1028, 1026, 1025, 790, 381, 380, 380, 260, 259], "adsorbed_per_cm": [898, 778, 774, 664, 522, 522, 511, 489, 439, 420, 419, 315, 315, 216, 214, 171, 129, 114, 114], "change_of_zero_point_energy_on_adsorption_eV": 0.02}, "structure": {"about": "In Å, from the slab's nearest atom, with z along the outward normal.", "cell_ang": [[10.77, 0.0, 0.0], [0.0, 10.77, 0.0], [0.0, 0.0, 23.0]], "adsorbate": ["Si 0.00 0.00 1.71", "F 1.60 0.32 2.07", "F 0.32 -1.61 2.06", "F -0.32 1.61 2.06", "F -1.60 -0.32 2.07"], "nearest_atoms_of_the_slab": ["N 0.00 0.00 0.00", "Ti 0.42 -2.20 -0.16", "Ti -0.43 2.20 -0.16", "Ti -2.20 -0.43 -0.16", "Ti 2.20 0.42 -0.16", "N -1.67 -2.50 -0.09", "N 1.67 2.50 -0.09", "N -2.50 1.67 -0.09", "N 2.50 -1.67 -0.09", "N -0.84 4.16 -0.04", "N 0.84 -4.16 -0.04", "N -4.16 -0.84 -0.04", "N 4.16 0.84 -0.04"]}}, "as_the_other_functionals_relaxed_it": {"rev-vdW-DF2": {"lattice_longer_by_percent": 0.1, "bond_from_its_Si_to_N_ang": 1.72}, "vdW-DF2": {"lattice_longer_by_percent": 2.5, "bond_from_its_Si_to_N_ang": 1.72}}, "orbital_levels_from_the_vacuum_eV": {"about": "An empty level within 1.2 eV of the vacuum is left out.", "r²SCAN+rVV10": {"free_adsorbate": {"highest_filled": -11.15}}}, "runs_below": "They are those on the slab with its adsorbate, and any that ran out of memory. The references' had like inputs, and are left out with their warnings. The first steps were stopped after six on purpose, which the DFT code can call a failure.", "run_times": ["relaxations with a learned potential, and not DFT (109 atoms): 16 s on one shared H100.", "search for poses with the learned potential PET-MAD-S 1.6.0 and D3 (109 atoms): 1,203 s on 16 vCPUs (AMD EPYC).", "r²SCAN+rVV10 first steps from several poses in the DFT code, 2 runs (109 atoms): 909 to 916 s each on 8 vCPUs (AMD EPYC).", "r²SCAN+rVV10 relaxation (109 atoms): 213 s on 8 vCPUs (AMD EPYC).", "r²SCAN+rVV10 forces at displaced structures, for vibrations, in the DFT code (109 atoms): 4,312 s on 8 vCPUs (AMD EPYC).", "run in the DFT code that needed more memory: 436 s on 8 vCPUs (AMD EPYC).", "r²SCAN+rVV10 single point (109 atoms): 301 s on 16 vCPUs (AMD EPYC).", "rev-vdW-DF2 relaxation (109 atoms): 129 s on 8 vCPUs (AMD EPYC).", "rev-vdW-DF2 single point (109 atoms): 149 s on 8 vCPUs (AMD EPYC).", "vdW-DF2 relaxation (109 atoms): 109 s on 8 vCPUs (AMD EPYC).", "vdW-DF2 single point (109 atoms): 190 s on 8 vCPUs (AMD EPYC)."]}